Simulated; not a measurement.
{"formula": "Mg2RhAg", "space_group": "Fm-3m", "property": "orbital make-up of the electronic states", "method": {"name": "r²SCAN, with Löwdin's projections of the states", "program": "our DFT code", "known_error": "In our tests on 61 crystals, our DFT code and VASP agreed within 0.05 eV on a centre and 1 point on a share nine times in ten, but another choice of orbitals often changes a share by 10 to 60% of itself, and typically moves a centre by 0.1 eV, or by 0.3 for an early metal's d and 0.7 for a metal's p."}, "notes": ["Our DFT code projects the states on free atoms' orbitals, made orthogonal by Löwdin's method, and our own script averages over energy, so counts and shares are approximate.", "A shell's centre is the mean energy of the middle 80% of its filled states, over all its element's atoms, and its marks are the means around their 10% and 90% points. Its count includes its share of the bonds, so a formally empty shell has one too.", "Energies are from the Fermi level, and states are counted down to −12 eV. A shell may have gaps between its marks, so its centre is a mean and needn't be a level. Weight in a distant band can pull a mark far out, and the centre too.", "Densities of states are of both spins, and are converged to about 5%, except beside narrow peaks and in dips. Those at the Fermi level are averaged over about 0.1 eV, so beside a steep edge they take in its tail."], "caution": "Some of these results are doubtful; see the notes after them.", "structure": {"cell": {"a": 6.359}, "sites": [["Mg", "8c", 0.25, 0.25, 0.25], ["Rh", "4a", 0, 0, 0], ["Ag", "4b", 0.5, 0.5, 0.5]], "relaxed_in": "r²SCAN", "starting_structure": "a calculated one from the Alexandria database"}, "values": {"filled_shells": {"Rh 4d": {"electrons_per_atom": 9.0, "centre_eV": -2.0, "lower_mark_eV": -3.4, "upper_mark_eV": -1.2}, "Ag 4d": {"electrons_per_atom": 9.9, "centre_eV": -5.58, "lower_mark_eV": -6.0, "upper_mark_eV": -4.7}}, "states_at_the_fermi_level_per_eV_per_atom": 0.37, "mean_states_per_eV_per_atom_in_ranges_from_the_fermi_level": {"−1.5 to 0 eV": 0.48, "−0.3 to 0 eV": 0.38, "0 to 0.3 eV": 0.37, "0 to 1.5 eV": 0.33}, "shares_at_the_fermi_level_percent": {"Rh 4d": 34, "Ag 4d": 4, "the rest": 63}, "states_at_the_fermi_level_per_eV_per_atom_of_its_element": {"Rh 4d": 0.5, "Ag 4d": 0.057}}, "ground_state": {"method": "r²SCAN", "program": "our DFT code", "energy_above_hull_meV_per_atom": 22, "magnetic_order": "none"}, "notes_on_the_results": {"notes": ["Within 1.5 eV of the Fermi level the density of states, per eV and atom and averaged over about 0.1 eV, is highest (1.48) at the lower end of that range. Within 1.5 eV of the Fermi level it is lowest (0.24) at −0.65 eV.", "The rest of the states lies in shells that aren't named, such as most elements' outer s, or in no orbital, as between the atoms. At the Fermi level it is so large that the named shells are a poor description. Most metals' empty p shells aren't projected on, so their neighbours' counts and shares take in part of that weight.", "The remaining notes are on the crystal's structure and ground state.", "The crystal's relaxation began in space group I4/mmm with 4 atoms in the primitive cell, and ended within 0.03 Å of the higher symmetry of space group Fm-3m.", "The crystal lies 22 meV per atom above another structure of this formula, one from OQMD in space group P4/mmm."]}, "run_times": {"this_property": ["Our DFT code, r²SCAN single point with density of states (4 atoms, 11×11×11 k-mesh, 21×21×21 k-mesh for the density of states): 57 s on 4 vCPUs (Intel Xeon)."]}}